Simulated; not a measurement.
{"formula": "CaAg2GaAl", "space_group": "Imm2", "property": "plasma frequency and Fermi velocity", "method": {"name": "r²SCAN", "program": "The DFT code and BoltzTraP2 26.3.1", "known_error": "In our tests on 28 metals, its plasma frequencies missed the measured ones by 13% in the median and were mostly too high, most of all in the magnets Fe and FeSn, at 1.7 and 2.6 times the measured."}, "notes": ["BoltzTraP2 interpolated the bands from 787 irreducible k-points. The sums over the Fermi surface are at 300 K, without spin–orbit coupling. The plasma frequency is Drude's, unscreened. All electrons are taken to have one mean free path λ, which isn't calculated. Correlations that make electrons heavier are left out."], "values": {"plasma_frequency_eV": 5.98, "rms_fermi_velocity_1e5_m_per_s": 7.37, "resistivity_times_mean_free_path_1e-16_ohm_m2": 11.4, "lowest_plasma_frequency_eV": 5.65, "highest_plasma_frequency_eV": 6.22, "resistivity_times_mean_free_path_along_best_axis_1e-16_ohm_m2": 11.1, "resistivity_times_mean_free_path_along_worst_axis_1e-16_ohm_m2": 11.7}, "structure": {"cell": {"a": 4.193, "b": 4.325, "c": 11.414}, "sites": [["Ca", "2a", 0, 0, 0], ["Ag", "2a", 0, 0, 0.3872], ["Ag", "2b", 0, 0.5, 0.731], ["Ga", "2a", 0, 0, 0.6089], ["Al", "2b", 0, 0.5, 0.2474]], "relaxed_in": "r²SCAN", "starting_structure": "a calculated one from the Alexandria database"}, "ground_state": {"method": "r²SCAN", "program": "dft", "energy_above_hull_meV_per_atom": 76, "magnetic_order": "none"}, "notes_on_the_results": {"notes": ["The plasma frequency is 6.22 eV along c, 6.07 along b and 5.65 along a, with a root mean square of 5.98. On their own k-mesh, these sums have 0.52 states per eV and atom at the Fermi level.", "The resistivity times λ is 11.1 × 10⁻¹⁶ Ω m² along b, 11.5 along c and 11.7 along a, with a harmonic mean of 11.4."]}, "run_times": {"this_property": ["r²SCAN single point with band energies, 4 runs (5 atoms, 480 k-points): from 18 s (bands at 130 k-points) to 32 s (bands at 322 k-points) on 4 vCPUs, summing to 1.7 min.", "r²SCAN single point with band energies (5 atoms, 480 k-points, bands at 787 k-points): 9 s on 16 vCPUs (Intel Xeon).", "BoltzTraP2, band interpolation and Boltzmann transport, 3 runs (5 atoms, 4 bands): from 8 s (787 irreducible k-points) to 15 s (322 irreducible k-points) on 4 vCPUs, summing to 33 s.", "Together these used 12 vCPU-minutes."]}}